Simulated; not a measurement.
{"formula": "CaMn2Sb2", "space_group": "P-3m1", "property": "magnetic ground state among collinear orders", "method": {"name": "r²SCAN+rVV10", "program": "dft", "known_error": "On insulators without a U in our tests, it told rightly whether a magnet has a net moment or is an antiferromagnet in 124 of 135, missed measured ordered moments by 0.4 μB on average, and gave an order to 9 of 22 that really have none. Its competing phases and elements may have used one too. Put on one zero, their energies agreed within 0.13 meV per atom in nine of ten, but about one magnetic run in fifty ended in another state."}, "notes": ["The moments are spins alone, and a site's is that within a sphere whose radius is about 0.4 of its atom's shortest bond.", "The values with spin–orbit coupling rest on a further run, with no atom moved and the spins started along c. All the others leave it out.", "Without a U, the gap in r²SCAN+rVV10 of a compound with moments on an open d shell can be several times too narrow.", "With spin–orbit coupling a gap in r²SCAN+rVV10 is usually too narrow, so it needn't be nearer the real one than the gap without."], "caution": "Some of these results are doubtful; see the notes after them.", "structure": {"cell": {"a": 4.499, "c": 7.406}, "sites": [["Ca", "1a", 0, 0, 0], ["Mn", "2d", "1/3", "2/3", 0.3807], ["Sb", "2d", "1/3", "2/3", 0.7467]], "relaxed_in": "r²SCAN+rVV10", "starting_structure": "a calculated one from the Materials Project"}, "values": {"magnetic_order": "antiferromagnetic", "kind_of_order_is_decided_in_this_method": true, "net_moment_μB_per_formula_unit": 0.0, "site_moments_μB": {"Mn": [4.22, -4.22]}, "with_spin_orbit": {"sizes_of_spin_moments_μB": {"Mn": 4.22}}, "without_it_on_the_same_k_points": {"sizes_of_spin_moments_μB": {"Mn": 4.22}}, "list_of_orders": [{"order": "the ground state's order (spins opposed in all of the Mn–Mn pairs at 3.25 Å, all at 5.59 Å and all at 6.15 Å)", "energy_meV_per_magnetic_atom": -220}, {"order": "spins opposed in 2/3 of the Mn–Mn pairs at 3.25 Å, 1/3 at 5.59 Å and 1/3 at 6.15 Å", "energy_meV_per_magnetic_atom": -215}, {"order": "spins opposed in 2/3 of the Mn–Mn pairs at 3.25 Å, 1/3 at 5.59 Å and 2/3 at 6.15 Å", "energy_meV_per_magnetic_atom": -212}, {"order": "spins opposed in 2/3 of the Mn–Mn pairs at 3.25 Å, none at 5.59 Å and 1/3 at 6.15 Å", "energy_meV_per_magnetic_atom": -211}, {"order": "parallel spins", "energy_meV_per_magnetic_atom": 0}]}, "measured": ["The measured magnetic order is antiferromagnetic, with a magnetic cell the same as the crystal's, by neutron diffraction, on a powder, at low temperature (quoted by Sangeetha et al., arXiv:1605.02052, 2016).", "The measured ordered moment of its Mn atoms is 3.38 μB, by neutron diffraction, on a powder, where another study found 2.8 μB (quoted by Sangeetha et al., arXiv:1605.02052, 2016).", "A real order can be non-collinear, or repeat over a longer distance than any of the few arrangements that are calculated.", "An ordered moment that is measured by neutrons includes the orbital part, and in an antiferromagnet is lowered by zero-point fluctuations of the spins, while a calculated one is the spin within a sphere."], "ground_state": {"method": "r²SCAN+rVV10", "program": "dft", "energy_above_hull_meV_per_atom": 0}, "notes_on_the_results": {"notes": ["By their coarse meshes of k-points, the list's energies can be several meV off.", "Spins are opposed in all of the Mn–Mn pairs at 3.14 Å and in none at 4.50 Å. The spins form alternating (001) layers, 1.8 to 5.6 Å apart.", "This is the lowest state found from ten collinear starts. The list's distances and energies, per Mn, are from rougher runs with fewer k-points, on the structure relaxed from parallel spins. With the two compared states relaxed and with the full k-points, this state lies 245 meV per Mn below parallel spins. The list leaves out further states, from −208 up. In the list, the state at 0 is a metal.", "By our own fit to the orders' energies, the couplings compete. So a non-collinear order, which this search leaves out, may be lower."]}}